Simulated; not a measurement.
{"formula": "BiXeF7", "space_group": "P2_1/c", "property": "Bader charges", "method": {"name": "r²SCAN+rVV10, with Bader's analysis of the density", "program": "our DFT code", "known_error": "In our tests on over 100 crystals, our DFT code's and VASP's mean charges of an element differed by 0.01 e in the median, and by about 0.3 e at most, in perchlorates, where our DFT code's match a calculation with all the electrons."}, "notes": ["Sites are numbered by element in the order of the structure's list, and are given only where an element's atoms differ by 0.05 e or more.", "A Bader charge is not an oxidation state: in a salt it's usually smaller, and in an alloy it also counts how the atoms share the space.", "Our own script averages the atoms' charges, and gives any maximum of the density on a bond between two like atoms of a non-metal or metalloid to those atoms.", "The values leave out spin–orbit coupling.", "The remaining notes are on the crystal's structure and ground state.", "Without spin–orbit coupling, the gap in r²SCAN+rVV10 of a compound of Pb, Bi or Po can be far wider than the real one, as it is in PbTe and Bi₂Te₃.", "With spin–orbit coupling a gap in r²SCAN+rVV10 is usually too narrow, so it needn't be nearer the real one than the gap without."], "caution": "The crystal's structure or ground state is in some doubt; see the notes after the results.", "structure": {"cell": {"a": 4.991, "b": 9.644, "c": 12.556, "beta": 90.89}, "sites": [["Bi", "4e", 0.1088, 0.0206, 0.2788], ["Xe", "4e", 0.4795, 0.233, 0.0245], ["F", "4e", 0.0253, 0.6353, 0.1017], ["F", "4e", 0.0446, 0.6372, 0.3379], ["F", "4e", 0.2053, 0.1036, 0.7093], ["F", "4e", 0.2739, 0.6099, 0.6774], ["F", "4e", 0.2884, 0.5956, 0.9081], ["F", "4e", 0.2683, 0.0863, 0.9605], ["F", "4e", 0.4445, 0.1314, 0.2834]], "relaxed_in": "r²SCAN+rVV10", "starting_structure": "a measured one from the Crystallography Open Database"}, "values": {"mean_charges_e": {"Bi": 3.0, "Xe": 1.32, "F": -0.62}, "charges_of_unlike_sites_e": {"F1": -0.63, "F2": -0.65, "F3": -0.62, "F4": -0.62, "F5": -0.65, "F6": -0.53, "F7": -0.63}, "mean_basin_volumes_Å3": {"Bi": 11.8, "Xe": 29.7, "F": 15.6}}, "ground_state": {"method": "r²SCAN+rVV10", "program": "our DFT code", "energy_above_hull_meV_per_atom": 51, "magnetic_order": "none"}, "notes_on_the_results": {"notes": ["The remaining notes are on the crystal's structure and ground state.", "Its volume ends 6% smaller than in the measured structure from which it began. The calculation leaves out thermal and zero-point expansion.", "The ground state's band edges weren't searched for again with spin–orbit coupling, so its gap with that may be too wide."]}, "run_times": {"this_property": ["Our DFT code, r²SCAN+rVV10 single point with Bader charges (36 atoms, 72 k-points): 50 s on 16 vCPUs (Intel Xeon)."]}}